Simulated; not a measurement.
{"formula": "Sr4CdZn", "space_group": "P4/mmm", "property": "relaxed structure and formation energy", "method": {"name": "r²SCAN", "program": "dft", "known_error": "On alloys and other crystals with few anions or none in our tests, it missed measured formation enthalpies by 0.05 eV per atom and volumes by 1.5% on average. Its competing phases and elements may have used any of our builds. Put on one zero, their energies agreed within 0.13 meV per atom in nine of ten, but about one magnetic run in fifty ended in another state."}, "notes": ["A learned potential took the relaxation's first steps, and DFT finished it. No distortion of lower symmetry was looked for, except any that an order of spins or orbitals brings, so the crystal may be unstable against one.", "The states at the Fermi level are averaged over about 0.1 eV.", "A label such as Sr1 counts that element's sites, in the structure's order."], "structure": {"cell": {"a": 4.02, "c": 14.51}, "sites": [["Sr", "2g", 0, 0, 0.3726], ["Sr", "2h", 0.5, 0.5, 0.136], ["Cd", "1a", 0, 0, 0], ["Zn", "1d", 0.5, 0.5, 0.5]], "relaxed_in": "r²SCAN", "before_relaxation": {"source": "a calculated one from the Open Quantum Materials Database", "space_group": "P4/mmm", "cell": {"a": 4.023, "c": 14.282}, "sites": [["Sr", "2g", 0, 0, 0.3685], ["Sr", "2h", 0.5, 0.5, 0.1395], ["Cd", "1a", 0, 0, 0], ["Zn", "1d", 0.5, 0.5, 0.5]]}}, "values": {"formation_energy_eV_per_atom": null, "cohesive_energy_eV_per_atom": 1.8, "band_gap_eV": 0.0, "states_at_fermi_level_per_eV_per_atom": 0.53, "unenhanced_sommerfeld_coefficient_mJ_per_K2_per_mol_of_atoms": 1.25, "density_g_per_cm3": 3.74, "volume_Å3_per_atom": 39.07, "magnetic_order": "antiferromagnetic", "kind_of_order_is_decided_in_this_method": false, "net_moment_μB_per_formula_unit": 0.0, "dimensions_of_bonding": 3, "is_polar": false, "nearest_neighbours_Å": {"Sr–Zn": 3.39, "Sr–Cd": 3.46}, "neighbours": {"Sr1": "4 Zn at 3.39 Å and 9 Sr (1 at 3.70, 4 at 4.02 and 4 at 4.46 Å)", "Sr2": "4 Cd at 3.46 Å and 9 Sr (1 at 3.95, 4 at 4.02 and 4 at 4.46 Å)", "Cd": "8 Sr at 3.46 Å [cube]", "Zn": "8 Sr at 3.39 Å [cube]"}, "energy_above_hull_meV_per_atom": null}, "notes_on_the_results": {"notes": ["The energy above the hull has no value, since the competing phases weren't searched for spins that no one atom holds, which could lower them too. Nor were the elements, so the formation energy, which such spins could change by much of its size, has no value either.", "The magnetic order is undecided, since the lowest states are too close to rank with confidence. The spin density's absolute value adds up to 0.93 μB per formula unit, and the moments within atomic spheres, without their signs, to 0.07. Before it's relaxed, this state lies 3.2 meV per atom below the one without spin, and 2.4 on a finer k-mesh. Another pattern of the spins is too close in energy to rank, so the pattern is in doubt, and with it the bands near the Fermi level. DFT often gives a metal weak moments that the real one lacks, so this one's may not be real."]}, "run_times": {"relaxation_and_ground_state": ["The learned potential PET-MAD, first guess at the structure, which DFT may not use (6 atoms): 17 s on 4 vCPUs (Intel Xeon).", "r²SCAN single point, 10 runs: from 13 s to 41 s (both of those: 6 atoms, 144 k-points, spin-polarised, light settings) on 4 vCPUs (Intel Xeon), summing to 3.9 min.", "r²SCAN relaxation (6 atoms, 243 k-points, 5 steps): 40 s on 4 vCPUs (Intel Xeon).", "r²SCAN relaxation (6 atoms, 392 k-points, 4 steps): 6 s on 16 vCPUs (Intel Xeon).", "r²SCAN single point, 23 runs: from 5 s (6 atoms, 128 k-points, light settings) to 4.2 min (6 atoms, 864 k-points, spin-polarised) on 4 vCPUs (Intel Xeon), summing to 22 min.", "r²SCAN relaxation (6 atoms, 400 k-points, spin-polarised, 5 steps): 2.4 min on 4 vCPUs (Intel Xeon).", "r²SCAN single point with band energies (6 atoms, 400 k-points, bands at 111 k-points, spin-polarised): 2.0 min on 4 vCPUs (Intel Xeon).", "Together these used 2.1 vCPU-hours."]}}